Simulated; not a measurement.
{"formula": "Mg4AuGa3", "space_group": "P4/mmm", "property": "relaxed structure and formation energy", "method": {"name": "r²SCAN", "program": "dft", "known_error": "On alloys and other crystals with few anions or none in our tests, it missed measured formation enthalpies by 0.05 eV per atom and volumes by 1.5% on average. Its competing phases and elements may have used any of our builds. Put on one zero, their energies agreed within 0.13 meV per atom in nine of ten, but about one magnetic run in fifty ended in another state."}, "notes": ["DFT took every step of the relaxation. No distortion of lower symmetry was looked for, except any that an order of spins or orbitals brings, so the crystal may be unstable against one.", "The values with spin–orbit coupling rest on a further run, with no atom moved. All the others leave it out.", "The hull is built from a list of measured and predicted phases of these elements, in the same method. Most of those were relaxed by a learned potential and then loosely by DFT, which in a few left the potential's cell as it was.", "In our tests the cohesive energies of 22 transition metals missed by 0.4 eV per atom on average, and a compound carries its elements' errors in proportion.", "The states at the Fermi level are averaged over about 0.1 eV.", "A label such as Ga1 counts that element's sites, in the structure's order.", "The formation energy is relative to hcp Mg, fcc Au and α-Ga.", "Our list of phases has no other structure of this formula, so none was compared."], "caution": "Some of these results are doubtful; see the notes after them.", "values": {"formation_energy_eV_per_atom": -0.243, "energy_above_hull_meV_per_atom": 48, "cohesive_energy_eV_per_atom": 2.59, "band_gap_eV": 0.0, "states_at_fermi_level_per_eV_per_atom": 0.29, "unenhanced_sommerfeld_coefficient_mJ_per_K2_per_mol_of_atoms": 0.68, "density_g_per_cm3": 5.73, "volume_Å3_per_atom": 18.24, "magnetic_order": "none", "formation_energy_with_spin_orbit_eV_per_atom": -0.247, "band_gap_with_spin_orbit_eV": 0.0, "states_at_fermi_level_with_spin_orbit_per_eV_per_atom": 0.29, "dimensions_of_bonding": 3, "is_polar": false, "nearest_neighbours_Å": {"Mg–Au": 2.85, "Mg–Ga": 2.85}, "neighbours": {"Mg": "2 Au at 2.85 Å, 6 Ga (2 at 2.85 and 4 at 2.90 Å) and 4 Mg at 3.25 Å", "Au": "8 Mg at 2.85 Å and 4 Ga at 3.25 Å", "Ga1": "8 Mg at 2.90 Å and 4 Ga at 3.25 Å", "Ga2": "8 Mg at 2.85 Å and 4 Au at 3.25 Å", "Ga3": "8 Mg at 2.90 Å and 4 Ga at 3.25 Å"}, "lowest_mixture_of_other_formulas": [{"formula": "MgGa2", "space_group": "P6_3/mmc", "share_of_atoms": 0.375, "formation_energy_eV_per_atom": -0.149, "structure_is_from": "the Materials Project"}, {"formula": "Mg2Au", "space_group": "Pnma", "share_of_atoms": 0.375, "formation_energy_eV_per_atom": -0.512}, {"formula": "MgGa", "space_group": "Cmcm", "share_of_atoms": 0.25, "formation_energy_eV_per_atom": -0.173, "structure_is_by_analogy": true}], "energy_above_that_mixture_meV_per_atom": 48}, "structure": {"cell": {"a": 4.59, "c": 6.927}, "sites": [["Mg", "4i", 0, 0.5, 0.2432], ["Au", "1a", 0, 0, 0], ["Ga", "1b", 0, 0, 0.5], ["Ga", "1c", 0.5, 0.5, 0], ["Ga", "1d", 0.5, 0.5, 0.5]], "relaxed_in": "r²SCAN", "before_relaxation": {"source": "a calculated one from the Alexandria database", "space_group": "P4/mmm", "cell": {"a": 4.677, "c": 6.909}, "sites": [["Mg", "4i", 0, 0.5, 0.2434], ["Au", "1a", 0, 0, 0], ["Ga", "1b", 0, 0, 0.5], ["Ga", "1c", 0.5, 0.5, 0], ["Ga", "1d", 0.5, 0.5, 0.5]]}}, "notes_on_the_results": {"notes": ["Started from a learned potential's guess instead, DFT relaxes the crystal into another form, which isn't clearly lower.", "The relaxed crystal is itself among the listed phases, one from Alexandria.", "No moments survive from a start with parallel spins."]}, "run_times": {"relaxation_and_ground_state": ["The learned potential PET-MAD, first guess at the structure, which DFT may not use (8 atoms): 14 s on 4 vCPUs (Intel Xeon).", "r²SCAN single point, 8 runs (8 atoms): from 5 s (216 k-points, light settings) to 13 s (64 k-points, spin-polarised) on 4 vCPUs (AMD EPYC), summing to 80 s.", "r²SCAN relaxation, 3 runs (8 atoms): from 8 s (96 k-points, 4 steps) to 19 s (256 k-points, 8 steps) on 4 vCPUs (AMD EPYC), summing to 45 s.", "r²SCAN relaxation, 2 runs (8 atoms): 12 s (640 k-points, 8 steps) and 18 s (576 k-points, 10 steps) on 16 vCPUs (AMD EPYC).", "r²SCAN single point with band energies (8 atoms, 294 k-points, bands at 157 k-points): 13 s on 4 vCPUs (AMD EPYC).", "r²SCAN single point with density of states (8 atoms, 245 k-points, 1,960-point k-mesh for the density of states): 13 s on 4 vCPUs (AMD EPYC).", "r²SCAN+SOC single point with density of states (8 atoms, 245 k-points, 1,960-point k-mesh for the density of states): 22 s on 16 vCPUs (AMD EPYC).", "Together these used 25 vCPU-minutes."]}}